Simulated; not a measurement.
{"formula": "CuGaTeS", "space_group": "Cc", "property": "lattice thermal conductivity", "of": {"temperature_K": 300}, "method": {"name": "the phonons' Boltzmann equation with three-phonon, four-phonon and isotope scattering, and wave-like tunnelling between branches, on forces from r²SCAN", "program": "The DFT code, phono3py 4.13 and FourPhonon 1.3, with our own scripts for the force constants", "known_error": "In our test of r²SCAN near 300 K on 44 crystals that are bonded in three dimensions, it lay typically 13% above single crystals' measured values and 50% above polycrystals', and one in ten was off by a factor of 2."}, "notes": ["Te and S are ordered here on sites with like surroundings, over which a real sample may mix them at random. The conductivity is the ordered model's. Scattering by disorder is left out, so the disordered alloy's may be several times lower, above all where it mixes unlike masses.", "The conductivity is a mean over directions, for the perfect lattice as it is at 0 K, whether or not that survives to this temperature.", "The force constants were fitted to the forces in 178 randomly displaced supercells, with Born charges found by perturbation theory with r²SCAN.", "The strongest bonds set the cubic forces' share, which says little of a loosely held atom.", "The carriers' medians are weighted by the heat that each mode carries, and that of the free path needn't be the product of the other two. These medians follow whichever modes still carry the heat, so more scattering can raise them.", "Branches are counted from the lowest at each wavevector.", "The phonons' mesh has 1,458 wavevectors, and a listed mode's share of the heat is that of all its equivalent wavevectors together. The modes nearest Γ also stand for the longer waves that the mesh misses, so their shares, and those of the lowest frequencies, depend on the mesh.", "Tunnelling between branches is in the conductivity, and is left out of the shares of the heat and of the medians.", "The grains' walls are taken to scatter every phonon. The values by axis within one grain have the bulk crystal's tunnelling.", "Wavevectors q are in the reciprocal axes of the conventional cell.", "The values leave out spin–orbit coupling.", "The remaining notes are on the crystal's structure and ground state.", "r²SCAN puts Cu's and Ag's filled d levels too high, so such a compound's gap is typically 0.6 to 1.1 eV too narrow, and can close."], "structure": {"cell": {"a": 8.021, "b": 8.025, "c": 6.854, "beta": 124.91}, "sites": [["Cu", "4a", 0, 0.1517, 0], ["Ga", "4a", 0.0433, 0.3916, 0.4996], ["Te", "4a", 0.1456, 0.1189, 0.7502], ["S", "4a", 0.1524, 0.3752, 0.2495]], "relaxed_in": "r²SCAN", "starting_structure": "a calculated one from the Open Quantum Materials Database"}, "values": {"conductivity_W_per_m_K": 8.0, "conductivity_by_axis_W_per_m_K": {"a": 8.0, "b": 7.1, "c": 8.6}, "principal_conductivities_W_per_m_K": [7.1, 8.0, 9.0], "isotopically_pure_conductivity_W_per_m_K": 8.1, "conductivity_in_100_nm_grains_W_per_m_K": 3.4, "conductivity_by_axis_within_one_100_nm_grain_W_per_m_K": {"a": 3.3, "b": 3.1, "c": 3.6}, "frequency_below_which_heat_is_carried_in_100_nm_grains_cm-1": {"50%": 48, "90%": 106}, "percent_of_heat_by_the_lowest_three_branches_in_100_nm_grains": 79, "lattice_thermal_diffusivity_mm2_per_s": 4.7, "isochoric_heat_capacity_MJ_per_m3_K": 1.71, "heat_carriers": {"median_free_path_nm": 150, "median_speed_km_per_s": 2.3, "median_lifetime_ps": 64, "percent_of_heat_capacity_that_carries_half_the_heat": 0.65}, "frequency_below_which_heat_is_carried_cm-1": {"50%": 37, "90%": 63}, "percent_of_heat_by_frequency_cm-1": {"0 to 20": 16, "20 to 30": 18, "30 to 40": 24, "40 to 50": 18, "50 to 60": 12, "60 to 70": 4, "70 to 80": 1, "80 to 90": 1, "90 to 100": 1, "over 100": 5}, "percent_of_heat_by_branch": {"1": 39, "2": 29, "3": 23, "4": 1, "5": 1, "6": 1, "7 to 24": 6}, "modes_that_carry_the_most_heat": [{"branch": 3, "at": "q = (1/9, 0, 0)", "equivalent_wavevectors": 2, "frequency_cm-1": 27, "speed_km_per_s": 4.7, "lifetime_ps": 150, "percent_of_heat": 2.6}, {"branch": 3, "at": "q = (1/9, 1/9, −1/9)", "equivalent_wavevectors": 4, "frequency_cm-1": 33, "speed_km_per_s": 4.4, "lifetime_ps": 110, "percent_of_heat": 2.5}, {"branch": 3, "at": "q = (1/9, 1/9, 0)", "equivalent_wavevectors": 4, "frequency_cm-1": 33, "speed_km_per_s": 4.4, "lifetime_ps": 100, "percent_of_heat": 2.5}, {"branch": 3, "at": "q = (0, 0, 1/9)", "equivalent_wavevectors": 2, "frequency_cm-1": 28, "speed_km_per_s": 4.1, "lifetime_ps": 170, "percent_of_heat": 2.1}, {"branch": 1, "at": "q = (1/9, 0, −1/9)", "equivalent_wavevectors": 2, "frequency_cm-1": 12, "speed_km_per_s": 2.2, "lifetime_ps": 550, "percent_of_heat": 2.1}, {"branch": 3, "at": "q = (0, 1/9, 1/9)", "equivalent_wavevectors": 4, "frequency_cm-1": 38, "speed_km_per_s": 4.5, "lifetime_ps": 79, "percent_of_heat": 2.0}, {"branch": 1, "at": "q = (1/9, 1/9, 0)", "equivalent_wavevectors": 4, "frequency_cm-1": 17, "speed_km_per_s": 2.8, "lifetime_ps": 210, "percent_of_heat": 1.9}, {"branch": 1, "at": "q = (1/9, 0, 0)", "equivalent_wavevectors": 2, "frequency_cm-1": 13, "speed_km_per_s": 2.3, "lifetime_ps": 450, "percent_of_heat": 1.8}], "heat_capacity_weighted_anharmonic_linewidth_percent_of_frequency": 1.9, "cubic_forces_at_classical_thermal_displacements_percent_of_harmonic": 20, "four_phonon_percent_of_heat_carrying_phonons_scattering": 12, "tunnelling_percent_of_conductivity": 1}, "ground_state": {"method": "r²SCAN", "program": "dft", "energy_above_hull_meV_per_atom": 40, "magnetic_order": "none"}, "notes_on_the_results": {"notes": ["The direction of the lowest principal value lies along b.", "The conductivity would be 14% higher without four-phonon scattering, and 1% lower in the relaxation-time approximation.", "Our own correction for the longest sound waves, which phono3py's mesh samples poorly, gives 13% of the conductivity.", "By the fitted force constants, the lowest optical mode at Γ is 70 cm⁻¹, moving the atoms mostly along a, with 47% of its kinetic energy on Cu, 39% on Te and 10% on Ga; and the lowest mode of the waves that double the cell, at q = (1, 0, 1/2), is 53 cm⁻¹, with 50% of its kinetic energy on Te, 31% on Cu and 15% on Ga.", "A separate calculation of its harmonic spectrum, by frozen waves, found no imaginary mode at its own wavevectors."]}, "run_times": {"this_property": ["Drawing of randomly displaced supercells: 1 s on 4 vCPUs (AMD EPYC).", "r²SCAN single point, 66 runs: from 11 s (40 atoms, 9 k-points) to 29 s (40 atoms, 12 k-points) on 16 vCPUs (AMD EPYC), summing to 16 min.", "r²SCAN single point, 116 runs: from 18 s (24 atoms, 9 k-points) to 61 s (24 atoms, 18 k-points) on 4 vCPUs (AMD EPYC), summing to 66 min.", "r²SCAN DFPT permittivity and Born charges with their ground state (8 atoms, 128 k-points, further k-points of its own for the field's response): 2.3 min on 16 vCPUs (AMD EPYC).", "phono3py and FourPhonon, phonon Boltzmann transport with three-phonon scattering and randomly sampled four-phonon processes, after a fit of force constants to given forces (8 atoms, 1,458 three-phonon q-points): 5.5 min on 16 vCPUs (AMD EPYC).", "Together these used 11 vCPU-hours."]}}